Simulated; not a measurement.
{"formula": "BeZnSi2As4", "space_group": "I-4", "property": "surface energy and band edges", "of": {"face": "(1 0 1)", "terminations": ["half a plane of As, with Zn at 0.65 Å beneath it as cut", "half a plane of As, with Be at 0.57 Å beneath it as cut"]}, "method": {"name": "r²SCAN on a slab, with HSE06 for the band edges that are marked so", "program": "dft", "known_error": "In our tests on ten faces, ionisation energies were on average 0.4 eV off in HSE06 and 0.8 in r²SCAN, and up to 1.1 and 1.7 too low (MgO), and seven faces' affinities 0.3 and 0.4 eV off on average, and up to 0.9 and 1.2; the surface energy is untested."}, "notes": ["The band edges are the crystal's own, and leave out the face's states in the gap, which either side may hold.", "The cut leaves half of one plane on each side, and a face that ends in a whole plane can have very different values.", "The slab's two sides differ, so its energy and stress are their means, and any pair of numbers is in the order of the terminations.", "The slab is bare and stoichiometric. A learned potential (PET-OMat) chose its cut and starting positions, from which r²SCAN relaxed it, with its middle held. A reconstruction may have been missed.", "The remaining notes are on the crystal's structure and ground state.", "The gap in r²SCAN is typically 20 to 30% too narrow, by our tests."], "caution": "Some of these results are doubtful; see the notes after them.", "structure": {"cell": {"a": 5.464, "c": 10.814}, "sites": [["Be", "2a", 0, 0, 0], ["Zn", "2c", 0, 0.5, 0.25], ["Si", "2b", 0, 0, 0.5], ["Si", "2d", 0, 0.5, 0.75], ["As", "8g", 0.2374, 0.248, 0.8802]], "relaxed_in": "r²SCAN", "starting_structure": "a calculated one from the Open Quantum Materials Database", "slab": {"atoms": 80, "thickness_A": 24.4, "surface_cell": {"a": 6.65, "b": 10.19, "gamma": 102.2}}}, "values": {"mean_surface_energy_J_per_m2": 0.97, "ionisation_energy_eV": [4.78, 5.3], "electron_affinity_eV": [3.36, 3.88], "ionisation_energy_hse06_eV": [4.92, 5.51], "electron_affinity_hse06_eV": [3.16, 3.75], "empty_surface_states_below_conduction_bottom_eV": 0.82, "mean_tensile_surface_stress_averaged_over_directions_N_per_m": 2.3, "outer_atoms_move_out_from_slab_middle_A": [{"As": -0.09}, {"As": -0.27}]}, "ground_state": {"method": "r²SCAN", "program": "dft", "energy_above_hull_meV_per_atom": 10, "magnetic_order": "none"}, "notes_on_the_results": {"notes": ["Relaxing forms new Be–Si bonds of 2.27 Å.", "It moves Be atoms by up to 2.5 Å, so the values are of a face that has rearranged, and may no longer end as it was cut.", "The cut breaks 4.5 Be–As (2.28 Å), 4.5 Zn–As (2.42 Å) and 3.0 Si–As (2.36 to 2.37 Å) bonds per nm², for the two new faces together.", "Another cut of this face, which the learned potential puts about as low or lower, wasn't calculated to the end or failed a check."]}, "run_times": {"this_property": ["The learned potential PET-OMat, first guess at the structure, which DFT may not use (8 atoms): 8 s on 4 vCPUs (AMD EPYC).", "The learned potential PET-OMat, screening and relaxations of candidate slabs, 4 runs (at most 128 atoms): from 24 s (1 face) to 5.0 min (14 faces) on 16 vCPUs (AMD EPYC), summing to 7.7 min.", "r²SCAN single point, 27 runs: from 15 s (16 atoms, 105 k-points) to 5.1 min (80 atoms, 54 k-points, cell with vacuum) on 16 vCPUs (AMD EPYC), summing to 32 min.", "r²SCAN single point, 7 runs: from 17 s (8 atoms, 112 k-points) to 33 s (24 atoms, 9 k-points, cell with vacuum) on 4 vCPUs (AMD EPYC), summing to 2.8 min.", "r²SCAN relaxation in a fixed cell, 8 runs (cell with vacuum): from 23 s (24 atoms, 9 k-points, 6 steps) to 3.5 min (64 atoms, 15 k-points, 8 steps) on 16 vCPUs, summing to 16 min.", "r²SCAN single point with band energies, 4 runs (cell with vacuum): from 72 s (40 atoms, 25 k-points, bands at 20 k-points) to 3.4 min (80 atoms, 15 k-points, bands at 17 k-points) on 16 vCPUs (AMD EPYC), summing to 11 min.", "r²SCAN single point with band energies, 2 runs (8 atoms, bands at 1 k-point): 8 s (4×4×4 k-mesh) and 10 s (5×5×5 k-mesh) on 4 vCPUs (AMD EPYC).", "HSE06 single point with band energies (8 atoms, 5×5×5 k-mesh, bands at 4 k-points): 45 s on 16 vCPUs (AMD EPYC).", "HSE06 single point, 4 runs (cell with vacuum): from 7.8 min (24 atoms, 9 k-points) to 41 min (48 atoms, 6 k-points) on 16 vCPUs (AMD EPYC), summing to 1.8 h.", "Together these used 46 vCPU-hours.", "These runs were for 6 cuts of its faces together."]}}